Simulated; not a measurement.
{"formula": "PbRe2O6", "space_group": "R-3m", "property": "plasma frequency and Fermi velocity", "method": {"name": "r²SCAN", "program": "The DFT code and BoltzTraP2 26.3.1", "known_error": "In our tests on 28 metals, its plasma frequencies missed the measured ones by 13% in the median and were mostly too high, most of all in the magnets Fe and FeSn, at 1.7 and 2.6 times the measured."}, "notes": ["BoltzTraP2 interpolated the bands from 1340 irreducible k-points. The sums over the Fermi surface are at 300 K, without spin–orbit coupling. The plasma frequency is Drude's, unscreened. All electrons are taken to have one mean free path λ, which isn't calculated. Correlations that make electrons heavier are left out.", "These are the figures of the magnetic order that is given, and can change much with that order.", "The remaining notes are on the crystal's structure and ground state.", "Without a U, r²SCAN can turn an insulating oxide or halide with moments into a metal.", "The magnetic orders were compared without spin–orbit coupling, which is strong on Re, and can change which is lowest.", "r²SCAN can give a metal moments that are too large, or that the real one lacks, and can choose the wrong order."], "caution": "Some of these results are doubtful; see the notes after them.", "structure": {"cell": {"a": 10.458, "c": 11.148}, "sites": [["Pb", "3a", 0, 0, 0], ["Pb", "6c", 0, 0, 0.3245], ["Re", "18g", 0.3488, 0, 0.5], ["O", "18f", 0.2958, 0, 0], ["O", "18h", 0.0958, 0.9042, 0.8131], ["O", "18h", 0.1529, 0.8471, 0.4779]], "relaxed_in": "r²SCAN", "starting_structure": "a calculated one from the Materials Project"}, "values": {"plasma_frequency_eV": 2.91, "rms_fermi_velocity_1e5_m_per_s": 4.37, "resistivity_times_mean_free_path_1e-16_ohm_m2": 29.0, "lowest_plasma_frequency_eV": 0.9, "highest_plasma_frequency_eV": 4.88, "resistivity_times_mean_free_path_along_best_axis_1e-16_ohm_m2": 11.2, "resistivity_times_mean_free_path_along_worst_axis_1e-16_ohm_m2": 143}, "ground_state": {"method": "r²SCAN", "program": "dft", "energy_above_hull_meV_per_atom": 12, "magnetic_order": "antiferromagnetic", "kind_of_order_is_decided_in_this_method": false}, "notes_on_the_results": {"notes": ["The plasma frequency is 0.90 eV in the ab plane and 4.88 along c, with a root mean square of 2.91. On their own k-mesh, these sums have 0.22 states per eV and atom at the Fermi level.", "The resistivity times λ is 143 × 10⁻¹⁶ Ω m² in the ab plane and 11.2 along c, with a harmonic mean of 29.0.", "Its free electrons move almost only along one direction. Such a metal often opens a gap by a Peierls distortion, which needs a larger cell or less symmetry than the relaxation allows.", "The remaining notes are on the crystal's structure and ground state.", "The magnetic order is undecided, since the lowest states are too close to rank with confidence.", "Spin–orbit coupling takes the ground state's density of states at the Fermi level from 0.26 to 0.32 per eV per atom."]}, "run_times": {"this_property": ["r²SCAN single point with band energies, 11 runs (27 atoms, 275 k-points, spin-polarised): from 47 s (bands at 38 k-points) to 4.1 min (bands at 446 k-points) on 16 vCPUs (AMD EPYC), summing to 32 min.", "BoltzTraP2, band interpolation and Boltzmann transport, 5 runs (27 atoms, 12 bands): from 4 s (38 irreducible k-points) to 21 s (1,340 irreducible k-points) on 4 vCPUs (AMD EPYC), summing to 39 s.", "Together these used 8.6 vCPU-hours."]}}